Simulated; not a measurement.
{"material": "A free film of tetragonal (P4₂/nmc) HfO2 with (112) faces, 7 layers of cations thick, at its crystal's own lattice, bare", "series": ["A free film of tetragonal (P4₂/nmc) HfO2 with (112) faces, at its crystal's own lattice, bare. What changes is the thickness.", "A free film of HfO2 with faces that come from the fluorite cube's {110}, 7 layers of cations thick, at its crystal's own lattice, bare. What changes is the phase and its face.", "A free film of a compound in the phase tetragonal (P4₂/nmc) with (112) faces, 7 layers of cations thick, at its crystal's own lattice, bare. What changes is the compound."], "method": "Plane-wave PAW DFT in VASP 6.6.1, with static nuclei and a 600 eV cutoff, on a neutral periodic film of Hf14O28 with 14 Å of vacuum and a dipole correction. It was cut from the crystal's r²SCAN+rVV10 structure (indexed on a cell of 3.565, 3.565 and 5.157 Å at 90.0°, 90.0° and 90.0°), with a face of 5.042 × 7.212 Å at 90.0°. Energies are on a 2×1 k-mesh that is shifted off Γ. Levels are on a 2×2 one with Γ, which can miss a band's edge, and so are HSE06's energies, as differences from r²SCAN+rVV10's. One-shot HSE06 is HSE06's energy and levels on r²SCAN+rVV10's orbitals, without self-consistency. There is no vibrational energy, substrate or electrode. The learned potential PET-MAD, with an electrostatic term of ours, relaxed 226 arrangements of a face on 1 cut between the layers of cations, with the inside held, and then 41 whole films. It also relaxed 34 starts made from the forms that like films take at another thickness or strain, in a smaller cell or in a like compound. This film comes from such a start. With steps from PET-MAD, r²SCAN+rVV10 relaxed 8 structures, and this is the lowest that keeps the phase. The others ended +0.00, +0.04, +0.07, +0.08, +0.12, +0.12 and +0.15 eV from it. One that only DFT keeps may have little or no barrier against leaving its phase. No larger cell was searched, and no other phase unless this film or a like one fell into it. Every atom was free, with no symmetry. The other functionals' values are single points on that structure and on its crystal's. By our own marks, a film keeps its phase if at most a twentieth of its middle layers' bonds break, as few are new, and as vectors they lie within 0.3 Å of the crystal's on average, and keep 40% of the differences between their lengths. A bond that moves by over 1.2 Å counts as broken.", "known_errors": ["r²SCAN+rVV10's bare surface energies, as means over Wulff shapes, against 17 measured on oxides, nearly all by calorimetry on powders: 28% off on average (our mark is 25%), and 7 are too large in size; the changes between them are 79% off (mark 50%), and 37 of 49 go the right way. This missed our marks. The measurements disagree too: monoclinic ZrO2 has 3.45 J/m² by its heat of solution (Radha et al., 2009), and 1.93 by that of adsorbing water (Drazin and Castro, 2015).", "r²SCAN+rVV10's shifts of the outer atoms, against 18 from diffraction on TiO2, Al2O3, MgO and ZnO: 64% off on average (our mark is 40%), and 12 are too large in size; 16 of 18 have the right sign. This missed our marks.", "The crystals' ionisation energies in HSE06, one-shot or self-consistent, against 9 from photoemission on oxides and GaN: 7% off on average (our mark is 10%), and 3 are too large in size; the changes between them are 71% off (mark 50%), and 24 of 27 go the right way. This missed our marks.", "A search with twice the effort, from another seed, found a lower form, by over 0.02 J/m², in 0 of 40 bare films that keep their phase. The largest gain was 0.00 J/m², or 0% of their mean surface energy.", "The records give the forms so found, but a film with no such start may have missed as much.", "In PBEsol, Quantum ESPRESSO's energies for each area differ from VASP's by 1.1% on average, in 82 of our bare films.", "On average over the 348 of our bare HfO2 films that had both, one-shot HSE06 differs from self-consistent HSE06 by 0.3% in the energy for each area, +0.05 eV (+0.6%) in the ionisation energy and +0.13 eV (+2.5%) in the gap.", "Another code, our DFT code, with its own PAW files, puts the polar, antipolar and tetragonal crystals' r²SCAN+rVV10 energies over the monoclinic's within 2.1 meV per cation of VASP's, and within 3.5%."], "thickness_at_the_crystal's_density_nm": 1.26, "r²SCAN+rVV10_phase": "Of the 80 bonds that its middle has as cut, it has broken 8, and it has made 0 new. As vectors they lie 0.37 Å from the crystal's, and have 120% of the differences between their lengths. The coordination there is 6.5. That fails our marks, as its faces' rearrangement reaches its middle. But we count it as keeping its phase, since each half lies within 0.2 Å of a face of our film of 10 layers, which passes them, and their surface energies agree within 0.05 J/m² in r²SCAN+rVV10.", "energies": {"about": "The film's energy over that of its crystal, for the area of its two faces, so it's their mean.", "surface_energy_J_per_m2": {"r²SCAN+rVV10": 1.971, "r²SCAN": 1.686, "PBEsol": 1.593, "LDA": 1.865, "one-shot HSE06": 1.518, "HSE06": 1.514, "spread_as_percent_of_the_main_value": 23}, "the_compound's_usual_phase": "monoclinic (P2₁/c)", "the_film's_energy_over_that_phase's_crystal_meV_per_cation": {"r²SCAN+rVV10": 766.9, "r²SCAN": 694.3, "PBEsol": 651.3, "LDA": 719.3, "one-shot HSE06": 647.6, "HSE06": 645.6}, "its_own_crystal's_part_of_that_meV_per_cation": {"r²SCAN+rVV10": 127.8, "r²SCAN": 147.5, "PBEsol": 134.8, "LDA": 114.6, "one-shot HSE06": 155.5, "HSE06": 154.7}}, "r²SCAN+rVV10_stress": {"about": "The film's stress beyond its crystal's, as the mean of its two faces. It's positive where a face would shrink, and x is along the cell's first axis.", "surface_stress_N_per_m": {"xx": -3.55, "yy": 2.92, "xy": -0.03}}, "levels_eV": {"the_top's_vacuum_over_the_bottom's": {"r²SCAN+rVV10": 0.0, "r²SCAN": 0.0, "PBEsol": 0.0, "LDA": 0.0, "HSE06": 0.0}, "about_the_edges": "Against the vacuum beside each face. The film's own edges are its last filled and first empty levels, wherever in the film they lie. The crystal's edges are those of the bulk, placed by the mean potential at the middle layers' cations, so they leave out surface states and confinement.", "the_film's_own_edges": {"r²SCAN+rVV10": {"top": {"ionisation_energy": 6.66, "electron_affinity": 2.33}, "bottom": {"ionisation_energy": 6.66, "electron_affinity": 2.33}, "gap": 4.33}, "one-shot HSE06": {"top": {"ionisation_energy": 7.42, "electron_affinity": 1.83}, "bottom": {"ionisation_energy": 7.42, "electron_affinity": 1.83}, "gap": 5.59}, "HSE06": {"top": {"ionisation_energy": 7.37, "electron_affinity": 1.9}, "bottom": {"ionisation_energy": 7.37, "electron_affinity": 1.9}, "gap": 5.47}}, "the_crystal's_edges": {"r²SCAN+rVV10": {"top": {"ionisation_energy": 7.21, "electron_affinity": 2.04}, "bottom": {"ionisation_energy": 7.21, "electron_affinity": 2.04}, "gap": 5.17}, "one-shot HSE06": {"top": {"ionisation_energy": 7.93, "electron_affinity": 1.58}, "bottom": {"ionisation_energy": 7.93, "electron_affinity": 1.58}, "gap": 6.35}, "HSE06": {"top": {"ionisation_energy": 7.92, "electron_affinity": 1.67}, "bottom": {"ionisation_energy": 7.92, "electron_affinity": 1.67}, "gap": 6.25}}}, "r²SCAN+rVV10_structure": {"about": "Coordinations are Hoppe's effective ones, with their weighted bond lengths. An anion's charge is Bader's, with its hydrogens'. A face's anions are those down to 1.2 Å under its outer layer of cations.", "space_group_within_0.05_A": "P2", "its_cut_leaves_two_like_faces": true, "the_crystal": {"coordination": 6.8, "bond_A": 2.143, "bader_charge_e": 2.67, "anions": ["8 O on 4 cations at 2.21 Å, -1.34 e"]}, "layers_of_cations_from_the_top": {"coordination": [5.2, 5.8, 6.6, 6.2, 6.6, 5.8, 5.2], "bond_A": [2.064, 2.082, 2.124, 2.119, 2.125, 2.083, 2.064], "bader_charge_e": [2.59, 2.62, 2.66, 2.66, 2.66, 2.62, 2.59]}, "spacings_between_them_A": [1.463, 2.084, 1.753, 1.762, 2.082, 1.464], "their_changes_from_the_crystal's_percent": [-18.8, 15.6, -2.7, -2.2, 15.5, -18.8], "each_face's_anions_and_any_foreign_ones_inside": {"top": ["2 O on 2 cations at 2.01 Å, -1.26 e", "2 O on 3 cations at 2.10 Å, -1.31 e"], "bottom": ["2 O on 2 cations at 2.01 Å, -1.26 e", "2 O on 3 cations at 2.10 Å, -1.31 e"]}, "cell_A": [[5.042, 0.0, 0.0], [0.0, 7.212, 0.0], [0.0, 0.0, 26.2]], "fractional_positions": {"O": "0.6584 0.8274 0.7327; 0.1696 0.4303 0.7231; 0.6518 0.3076 0.7024; 0.2093 0.8156 0.6989; 0.1632 0.1111 0.6551; 0.7541 0.6084 0.6452; 0.6674 0.0009 0.6368; 0.2619 0.5608 0.6298; 0.8037 0.3162 0.5838; 0.2367 0.8854 0.5735; 0.7591 0.7952 0.5590; 0.3249 0.2942 0.5588; 0.3100 0.5956 0.5108; 0.8076 0.0987 0.5013; 0.8069 0.5256 0.4986; 0.3108 0.0287 0.4895; 0.3229 0.3301 0.4415; 0.7584 0.8292 0.4410; 0.2362 0.7392 0.4266; 0.8006 0.3087 0.4160; 0.2605 0.0637 0.3702; 0.6661 0.6238 0.3632; 0.7527 0.0159 0.3548; 0.1618 0.5133 0.3451; 0.2076 0.8088 0.3012; 0.6501 0.3168 0.2977; 0.1682 0.1941 0.2769; 0.6565 0.7970 0.2673", "Hf": "0.4657 0.5963 0.7030; 0.4800 0.0438 0.7020; 0.9832 0.3569 0.6594; 0.0078 0.8382 0.6339; 0.5577 0.5394 0.5725; 0.5515 0.0644 0.5616; 0.0720 0.3124 0.5003; 0.0472 0.8124 0.5000; 0.5506 0.5595 0.4383; 0.5565 0.0852 0.4274; 0.0065 0.7862 0.3662; 0.9818 0.2675 0.3406; 0.4784 0.5807 0.2981; 0.4642 0.0280 0.2970"}}, "run_times": ["a crystal's r²SCAN+rVV10 relaxation in VASP, with steps from PET-MAD, 6 runs (12 atoms): 264 to 519 s each on 8 vCPUs (AMD EPYC).", "a search of the faces with the learned potential PET-MAD, 2 runs (42 atoms): 289 to 433 s each on 16 vCPUs (AMD EPYC).", "a film's r²SCAN+rVV10 relaxation in VASP, with steps from PET-MAD, 8 runs (42 atoms): 366 to 1,569 s each on 16 vCPUs (AMD EPYC, Intel Xeon).", "relaxations with the learned potential PET-MAD, 3 runs (42 atoms): 90 to 220 s each on 8 vCPUs (AMD EPYC, Intel Xeon).", "a film's single points in VASP, in r²SCAN+rVV10, r²SCAN, PBEsol and the LDA, with Bader's charges by critic2 (42 atoms): 655 s on 16 vCPUs (AMD EPYC).", "a film's one-shot HSE06 single point in VASP, after one in r²SCAN+rVV10 (42 atoms): 719 s on 16 vCPUs (AMD EPYC).", "a film's HSE06 single point in VASP, after one in r²SCAN+rVV10 (42 atoms): 3,483 s on 32 vCPUs (AMD EPYC).", "a crystal's single points in VASP, in r²SCAN+rVV10, r²SCAN, PBEsol and the LDA, with Bader's charges by critic2, 2 runs (12 atoms): 172 to 288 s each on 8 vCPUs (AMD EPYC, Intel Xeon).", "a crystal's one-shot HSE06 single point in VASP, after one in r²SCAN+rVV10, 3 runs (12 atoms): 135 to 157 s each on 8 vCPUs (AMD EPYC).", "a crystal's HSE06 single point in VASP, after one in r²SCAN+rVV10, 3 runs (12 atoms): 583 to 984 s each on 32 vCPUs (AMD EPYC).", "a crystal's r²SCAN+rVV10 relaxation in VASP, with steps from PET-MAD, 3 runs (12 to 24 atoms): 415 to 482 s each on 16 vCPUs (AMD EPYC).", "a crystal's single points in VASP, in r²SCAN+rVV10, r²SCAN, PBEsol and the LDA, with Bader's charges by critic2 (12 atoms): 176 s on 16 vCPUs (AMD EPYC)."]}